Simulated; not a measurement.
{"formula": "ZrAu2", "space_group": "I4/mmm", "property": "a structure, formation energy and energy above competing phases from up to four learned potentials", "method": {"name": "a look by learned potentials, starting from the crystal as relaxed in r²SCAN", "program": "UPET 0.3.1; MACE 0.3.16; ASE 3.30", "run_in": "the learned potential PET-OMATPES", "as_run": ["Learned potentials relaxed the crystal again, with its symmetry kept, so the structure and all values here come from their relaxations and not from DFT's. They give no moments and no gap. This is PET-OMATPES's structure."], "in_general": "Up to four learned potentials, and not DFT, relax the crystal, its elements and its likeliest competing phases: PET-MAD 1.6 and PET-OMATPES, which learned r²SCAN, and PET-OMat and MACE-MPA-0, which learned PBE. The first that suits it gives the values. None has dispersion or tells magnetic orders apart. For nine in ten dense, nonmagnetic crystals, volume was within 1% of r²SCAN's, and energy above competing phases within 25 meV per atom. ASE relaxes each structure, and our own scripts compare their energies. A gas is taken as a solid, with a fixed correction to r²SCAN's gas in the potentials that learned that functional."}, "notes": ["potential | learned from | space group | volume (Å³ per atom) | formation energy (eV per atom) | height above the lowest mixture (meV per atom)", "Fixed settings of the potentials' relaxations of a crystal and its competing phases, unless a run says otherwise: BFGS moves the atoms and the cell together, in steps of up to 0.15 Å, until the forces are under 0.003 eV/Å or ten energies in a row lie within 0.04 meV per atom. It stops after 300 steps, or fewer in a cell of over 20 atoms, and has then settled only if its energy moved by under 2 meV per atom in the last fifth of those steps."], "caution": "Some of these results are doubtful; see the notes after them.", "structure": {"cell": {"a": 3.572, "c": 8.819}, "sites": [["Zr", "2a", 0, 0, 0], ["Au", "4e", 0, 0, 0.3317]], "relaxed_in": "r²SCAN", "starting_structure": "a calculated one from the Materials Project"}, "values": {"volume_in_a_learned_potential_at_its_own_relaxed_structure_in_Å³_per_atom": 18.77, "formation_energy_in_a_learned_potential_at_its_own_relaxed_structures_in_eV_per_atom": -0.643, "energy_above_competing_phases_in_a_learned_potential_at_its_own_relaxed_structures_in_meV_per_atom": -34}, "notes_on_the_results": {"notes": ["Learned potentials relaxed the crystal again, with its symmetry kept, so the structure and all values here come from their relaxations and not from DFT's. They give no moments and no gap. This is PET-OMATPES's structure.", "Relaxed ZrAu₂: space group I4/mmm, 3 atoms in the primitive cell, 18.77 Å³ per atom, 14.31 g/cm³", "{\"group\": \"I4/mmm\", \"cell\": {\"a\": 3.572, \"c\": 8.828}, \"sites\": [[\"Zr\", \"2a\", 0, 0, 0], [\"Au\", \"4e\", 0, 0, 0.332]]}", "Neighbours: Zr has 10 Au at 2.93 Å and 4 Zr at 3.57 Å. Au has 5 Au (4 at 2.91 and 1 at 2.97 Å) and 5 Zr at 2.93 Å.", "PET-OMATPES | r²SCAN | I4/mmm | 18.77 | −0.643 | −34", "PET-OMat | PBE | I4/mmm | 19.04 | −0.620 | −43", "MACE-MPA-0 | PBE | I4/mmm | 19.22 | −0.579 | −42", "Each potential's energies are on its own scale. It relaxed the elements too, and the listed phases that were likeliest to compete: 4 compounds of other formulas. In PET-OMATPES the energy above these competing phases is −34 meV per atom, which is the height above the mixture.", "PET-MAD is left out, since it learned from calculations without spin. Given the above, the following numbers count as no result, and can be far off. PET-MAD gave a volume of 18.92 Å³ per atom, a formation energy of −0.628 eV per atom and a height of −38 meV per atom above the lowest mixture.", "In each potential, the lowest mixture is 52% Zr₇Au₁₀ (structure by analogy, space group Cmce) and 48% ZrAu₃ (from the Materials Project, space group Pmmn), by atoms.", "Relaxing the crystal took 9 steps in PET-OMATPES (from PET-MAD's result), 9 steps in PET-OMat and 9 steps in MACE-MPA-0."]}, "run_times": {"this_calculation": ["The learned potentials MACE-MPA-0, PET-MAD, PET-OMat and PET-OMATPES, relaxation in each, 9 runs: from 18 s (3 atoms) to 36 s (34 atoms) on 4 vCPUs (AMD EPYC), summing to 3.9 min."]}}